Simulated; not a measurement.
{"formula": "CaAmV2O8", "space_group": "I-4m2", "property": "relaxed structure and formation energy", "method": {"name": "r²SCAN", "program": "dft", "known_error": "On compounds of Pa to Cm in our tests, with or without rVV10, it missed over 50 measured formation enthalpies by 0.07 to 0.08 eV per atom and 147 volumes by 2.2% on average."}, "notes": ["DFT took every step of the relaxation. No distortion of lower symmetry was looked for, except any that an order of spins or orbitals brings, so the crystal may be unstable against one.", "The values with spin–orbit coupling rest on a further run, with no atom moved and the spins started along c. All the others leave it out. With Pa to Cm we haven't tested the coupling's effect on the formation energy against measurement, and it can differ much between functionals and between programs.", "The hull is built from a list of measured and predicted phases of these elements, in the same method. Most of those were relaxed by a learned potential and then loosely by DFT, which in a few left the potential's cell as it was.", "In our tests the cohesive energies of 22 transition metals missed by 0.4 eV per atom on average, and a compound carries its elements' errors in proportion.", "In our tests the cohesive energies of Th to Cm missed by up to 1 eV per atom.", "The density takes Am's mass number as 243.", "A label such as V1 counts that element's sites, in the structure's order.", "Our list of phases has no other structure of this formula, so none was compared.", "Nearly all the compounds of Am from which the hull is built are copies of like elements' compounds, so a missing competing phase is likelier than usual.", "A partly filled 5f shell has several states in r²SCAN, and a calculation can end in one that is up to 0.1 eV per atom above the lowest, with another gap and another ranking of the magnetic orders. In our tests against measurement, r²SCAN bound trivalent americium too weakly, by about 0.8 eV for each Am atom, and tetravalent by 0.4. So it can make americium divalent where it really isn't.", "The moments on americium are the spins alone, without the orbital moment, which opposes the spin and is usually as large or larger. The real moments on americium, and their order, may be quite different, or they may vanish.", "Americium has no stable isotope, so this crystal is radioactive.", "r²SCAN can choose the wrong magnetic order, or give one to a crystal that really has none."], "structure": {"cell": {"a": 7.177, "c": 6.299}, "sites": [["Ca", "2a", 0, 0, 0], ["Am", "2c", 0, 0.5, 0.25], ["V", "2b", 0, 0, 0.5], ["V", "2d", 0, 0.5, 0.75], ["O", "8i", 0.1871, 0, 0.6682], ["O", "8i", 0.3213, 0, 0.0716]], "relaxed_in": "r²SCAN", "before_relaxation": {"source": "a guess, made by putting other elements into another crystal's structure, with its cell estimated from like compounds, by learned potentials and a fit to DFT's volumes", "space_group": "I-4m2", "cell": {"a": 7.298, "c": 6.417}, "sites": [["Ca", "2a", 0, 0, 0], ["Am", "2c", 0, 0.5, 0.25], ["V", "2b", 0, 0, 0.5], ["V", "2d", 0, 0.5, 0.75], ["O", "8i", 0.1865, 0, 0.6656], ["O", "8i", 0.3183, 0, 0.078]]}}, "values": {"formation_energy_eV_per_atom": -2.891, "energy_above_hull_meV_per_atom": 8, "cohesive_energy_eV_per_atom": 5.93, "band_gap_eV": 0.61, "gap_is_direct": false, "least_direct_gap_eV": 0.71, "density_g_per_cm3": 5.25, "volume_Å3_per_atom": 13.52, "magnetic_order": "ferromagnetic", "kind_of_order_is_decided_in_this_method": true, "net_moment_μB_per_formula_unit": 5.0, "formation_energy_with_spin_orbit_eV_per_atom": -2.927, "band_gap_with_spin_orbit_eV": 0.56, "dimensions_of_bonding": 3, "is_polar": false, "nearest_neighbours_Å": {"V–O": 1.71, "Am–O": 2.3, "Ca–O": 2.35}, "neighbours": {"Ca": "8 O (4 at 2.35 and 4 at 2.48 Å)", "Am": "8 O (4 at 2.30 and 4 at 2.40 Å) [distorted AmO₈ triangular dodecahedron]", "V1": "4 O at 1.71 Å [VO₄ tetrahedron, angles 103 to 113°]", "V2": "4 O at 1.71 Å [VO₄ tetrahedron, angles 98 to 116°]", "O1": "1 V at 1.71 Å, 1 Am at 2.30 Å and 1 Ca at 2.48 Å", "O2": "1 V at 1.71 Å, 1 Ca at 2.35 Å and 1 Am at 2.40 Å"}, "shortest_distances_of_other_pairs_Å": {"Ca–V": 3.15, "Am–V": 3.15, "Ca–Am": 3.92, "V–V": 3.92}, "lowest_mixture_of_other_formulas": [{"formula": "CaAm3V4O16", "space_group": "P-4m2", "share_of_atoms": 0.667, "formation_energy_eV_per_atom": -2.965, "structure_is_by_analogy": true}, {"formula": "Ca2V2O7", "space_group": "P-1", "share_of_atoms": 0.306, "formation_energy_eV_per_atom": -3.016, "structure_is_from": "the Materials Project"}, {"formula": "O2", "space_group": "C2/m", "share_of_atoms": 0.028, "formation_energy_eV_per_atom": -0.028, "structure_is_from": "the Materials Project"}], "energy_above_that_mixture_meV_per_atom": 8}, "notes_on_the_results": {"notes": ["Through its 8 O, Ca shares edges with 4 Am and 2 V, and corners with 4 V. Through its 8 O, Am shares edges with 4 Ca and 2 V, and corners with 4 V. Through its 4 O, V1 shares edges with 2 Ca, and corners with 4 Am. Through its 4 O, V2 shares edges with 2 Am, and corners with 4 Ca.", "The formation energy is relative to fcc Ca, distorted double hcp Am (antiferromagnetic in r²SCAN, unlike the real metal), bcc V and O₂ molecules.", "The relaxed crystal is itself among the listed phases, one built by analogy with a form of CaCeV₂O₈.", "The band gap is indirect, from the zone-boundary point k = (0.5, 0.5, 0) to the zone-boundary point k = (0.5, 0.5, 0.5). Both edges of the gap belong to the majority spin. The least direct gap within one spin lies at a point near k = (0, 0, 0.48). r²SCAN puts the filled 5f levels of americium too high and the empty ones too low, so the real gap may be much wider than r²SCAN's, as it was by 1.5 to 2 eV in our tests of three dioxides. Here k is in the reciprocal axes of the conventional cell.", "Spin–orbit coupling changes the gap by at most a third, and on average narrows the direct gaps by under a third of the least one, so the bands are taken not to be inverted by it."]}, "run_times": {"relaxation_and_ground_state": ["r²SCAN single point, 6 runs (spin-polarised): from 20 s (12 atoms, 4×4×4 k-mesh) to 54 s (24 atoms, 54 k-points, light settings) on 4 vCPUs, summing to 3.7 min.", "r²SCAN single point, 5 runs (spin-polarised): from 11 s (24 atoms, 64 k-points, light settings) to 2.3 min (24 atoms, 128 k-points) on 16 vCPUs, summing to 4.8 min.", "r²SCAN relaxation (12 atoms, 5×5×5 k-mesh, spin-polarised, 8 steps): 48 s on 16 vCPUs (AMD EPYC).", "r²SCAN single point with band energies, 2 runs (12 atoms, 256 k-points, spin-polarised): 20 s (bands at 95 k-points) and 32 s (bands at 40 k-points) on 16 vCPUs.", "r²SCAN single point with band energies, 2 runs (12 atoms, spin-polarised): 34 s (72 k-points, bands at 17 k-points) and 72 s (256 k-points, bands at 8 k-points) on 4 vCPUs (Intel Xeon).", "r²SCAN+SOC single point with band energies, 2 runs (12 atoms, 72 k-points): 32 s (bands at 17 k-points) and 3.0 min (with a search for the band edges over many further k-points) on 16 vCPUs.", "Together these used 3.0 vCPU-hours."]}}